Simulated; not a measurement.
{"material": "amorphous SiO₂/largely crystalline HfO₂ with an oxide layer of Y", "family": "dipole layers between amorphous silica and largely crystalline hafnia", "design": {"dopant": "Y", "codopant": null, "share": 50}, "added_cations_1e14_per_cm2": {"Y": 7.26}, "method": "Learned potentials made this structure. NEP89 quenched the two films, and PET-MAD relaxed them, and then, with every mass set to 25 u, melted the middle of the stack at 5000 K, held it at 3200 K for 4.5 ps, cooled it to 1400 K in 9 ps and then to 100 K, and relaxed it. r²SCAN in our DFT code at 500 eV (PAW, Γ point, dipole correction) then relaxed it for up to 12 steps, towards 0.12 eV/Å. Atoms tagged 0 stayed where the potentials put them, and those tagged 2 moved as one body. The undoped stacks' and crystalline oxides' values were calculated beforehand in our DFT code, with the same PAW files. A threshold shift is the vacuum step of a blank, which is the same stack with a layer of HfO₂, less this stack's.", "check_against_measurements": {"summary": "This method missed its check against measured shifts twice. At first, against the stack with no layer, only three of La, Al, Y, Mg and Sc had the right sign, where four were asked. The blank was brought in after that, and Ti, Ta, Sr and three lanthanides were tried, the last with Y standing in for them in the melt. Differences between layers were then 0.32 V off (root mean square), where 0.25 was allowed and predicting no change gives 0.44. Against the blank, ten of the 11 shifts were too negative, and two of the three measured as positive weren't reproduced. The most negative shift was about twice the largest reported for it, and for the four new elements with negative measured shifts, differences were no better than predicting none. So the check supports a large change's direction, and not its size. Most measured doses are unknown, and two values are inferred from abstracts. The other elements, and the gap, thickness and energy, are unchecked.", "properties": {"threshold shift": {"bar": "missed, with differences between layers 0.32 V off, where 0.25 was allowed and predicting no change gives 0.44, and two of three measured positive shifts not reproduced", "least_change_taken_as_resolved": "0.75 V"}}}, "limits": "There is no silicon channel, gate metal or fixed charge, and the layer was put at the interface by hand. The potentials have no explicit long-range electrostatics. PET-MAD's energies favour large dipoles more than r²SCAN's do, so it probably exaggerates differences between layers. The slab's free faces can set its gap. The melt's height is fixed by an assumed volume for each oxide, which the added thickness mostly repeats.", "zero_of_the_shifts": "The blank only adds HfO₂ to HfO₂, which should shift nothing, yet its vacuum step lies 0.26 ± 0.05 V from that of the stack with no layer, for an unknown cause. So the zero of these shifts is unsure by about that much, and those from the blank were mostly more negative than the measured ones.", "cells": 128, "threshold_shift_V": {"mean": -0.468, "standard_error": 0.07}, "added_thickness_angstrom": {"mean": 2.574, "standard_error": 0.022}, "slab_gap_r2SCAN_plus_HSE06_opening_eV": {"mean": 5.071, "standard_error": 0.033}, "energy_per_cation_from_crystalline_oxide_eV": {"mean": -0.048, "standard_error": 0.031}, "single_cells_shifts_V": [0.2, -0.73, -1.51, -1.65, -0.08, 0.49, 0.46, -0.86, -0.7, -0.81, -0.17, -1.54, -0.4, -2.96, -0.13, -0.32, -0.91, -0.67, -0.78, -1.51, -1.11, -0.94, -0.67, -0.64, 0.86, -0.2, 0.15, -0.53, 0.87, -1.25, -0.77, -1.75, 0.44, 0.19, -0.15, -1.74, -1.17, -1.12, -0.03, -1.23, -0.75, 0.34, -0.14, -2.43, 0.72, 0.88, 0.25, 0.9, -0.72, -0.62, -2.07, -0.45, 0.11, -0.07, -0.27, 0.14, -0.68, -1.83, -0.26, -0.73, -0.89, -0.79, -1.1, -0.27, -2.05, 0.57, -0.4, -0.68, -0.81, -0.59, -1.65, -0.08, 1.03, 0.42, 0.0, -0.82, -0.0, -1.26, -0.63, -1.05, -0.69, -0.11, 0.42, -0.12, -0.32, -0.83, -1.61, 0.71, -0.66, -0.05, 0.49, -1.57, -0.09, 1.07, 0.17, -0.88, -1.59, 0.28, 0.07, -1.39, -2.05, -0.19, -0.3, -0.42, 0.67, -0.17, -1.3, -0.16, -0.29, -0.52, -0.59, 0.13, 0.36, -0.08, -0.6, -0.63, 0.31, -0.73, -0.2, -0.86, 0.41, -1.08, 0.74, 0.31, -1.88, -1.2, 0.66, 0.63], "report": "Means over 128 cells, each ± its standard error. Learned potentials melted, quenched and relaxed them, and r²SCAN relaxed their middles further.\nThreshold shift from the blank: −0.47 ± 0.07 V. Single cells scatter by 0.79 V, with quartiles of −0.88, −0.43 and +0.12 V.\nThat is a dipole of −0.17 ± 0.03 D for each added cation, counted positive where the hafnia's side is positive.\nFrom the stack with no layer, the shift would be −0.20 ± 0.07 V. The check against measurements didn't settle which zero is better.\nFormal ionic charges on the same atoms, with no electronic screening, would give −0.29 ± 0.32 V from the blank.\nIn 4 of the cells, HSE06 at fixed atoms moves the shift by −0.04 ± 0.02 V. That isn't included.\nMeasured with Y alone, in other stacks: −0.14 V for 0.1 nm of its oxide, and −0.22 V for 0.7 nm (Zheng et al., IEEE Transactions on Electron Devices, 2022).\nY: effective coordination number 5.2, with Y–O bonds of 2.26 Å. Of its oxygens, 46% also bind Si and 60% Hf. Its depths have a standard deviation of 2.1 Å.\nAgainst the stack with no layer, Si–O–Si bridges change by −2.9 ± 0.2 a cell, and oxygens on just one Si by +6.0 ± 0.4. Against the blank, whose HfO₂ itself opens about two bridges, they change by −0.9 ± 0.2 and +1.9 ± 0.4.\nThickness added to the stack with no layer: +2.57 ± 0.02 Å. The melt was held 2.72 Å taller, by an assumed 37.5 Å³ for each added cation with its oxygen, so this thickness mostly repeats an input.\nGap of the whole slab: 5.07 ± 0.03 eV, against 5.09 in the blank. It is r²SCAN's mean of 4.03 eV, plus the 1.04 eV that HSE06 adds in 4 of the cells.\nIn r²SCAN the highest filled state lies 95% on O, with 33% in the two unmelted outer layers. In r²SCAN the lowest empty state lies 47% on O, 42% on Hf, 6% on Y, with 60% in the two unmelted outer layers. A state's shares are as our DFT code divides it among the atoms, and another division would give other shares.\nEnergy to take in a cation from Y₂O₃ (space group 206, relaxed in r²SCAN in VASP): −0.05 ± 0.03 eV. It includes what the fast quench leaves in the glass.\nr²SCAN's root mean square force on the melted atoms was 0.18 eV/Å before it relaxed them. The largest force left in a cell has a median of 0.10 eV/Å, and is at most 1.85.", "run_times": ["melt and quench of 2 cells with the learned potential PET-MAD, 64 runs (164 atoms): 2,638 to 8,267 s each on 4 vCPUs (AMD EPYC, Intel Xeon).", "r²SCAN relaxation in our DFT code, 128 runs (164 atoms): 107 to 719 s each on 16 vCPUs (AMD EPYC, Intel Xeon).", "HSE06 single point in our DFT code, 4 runs (164 atoms): 399 to 619 s each on 16 vCPUs (AMD EPYC, Intel Xeon)."]}